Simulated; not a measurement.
{"material": "amorphous SiO₂/largely crystalline HfO₂ with an oxide layer of 75% Li and 25% Y", "family": "dipole layers between amorphous silica and largely crystalline hafnia", "design": {"dopant": "Y", "codopant": "Li", "share": 75}, "added_cations_1e14_per_cm2": {"Li": 5.44, "Y": 1.81}, "method": "Learned potentials made this structure. NEP89 quenched the two films, and PET-MAD relaxed them, and then, with every mass set to 25 u, melted the middle of the stack at 5000 K, held it at 3200 K for 4.5 ps, cooled it to 1400 K in 9 ps and then to 100 K, and relaxed it. r²SCAN at 500 eV (PAW, Γ point, dipole correction) then relaxed it for up to 12 steps, towards 0.12 eV/Å. Atoms tagged 0 stayed where the potentials put them, and those tagged 2 moved as one body. The undoped stacks' and crystalline oxides' values were calculated beforehand in the DFT code, with the same PAW files. A threshold shift is the vacuum step of a blank, which is the same stack with a layer of HfO₂, less this stack's.", "check_against_measurements": "This method missed its check: for six elements, differences between mean shifts were 0.32 V off, where 0.25 was allowed and predicting no change gives 0.44. That supports a large change's direction, and not its size. The other quantities are unchecked. No measured shift was compared for Li. Measured with Y alone, in other stacks: −0.14 V for 0.1 nm of its oxide, and −0.22 V for 0.7 nm (Zheng et al., IEEE Transactions on Electron Devices, 2022).", "limits": "There is no silicon channel, gate metal or fixed charge, and the layer was put at the interface by hand. The potentials have no explicit long-range electrostatics. PET-MAD's energies favour large dipoles more than r²SCAN's do, so it probably exaggerates differences between layers. The slab's free faces can set its gap. The melt's height is fixed by an assumed volume for each oxide, which the added thickness mostly repeats.", "note": "This is one small glass. Its step scatters from glass to glass by 0.6 to 1.2 V, depending on the layer, so only the mean of many is a prediction. A state's shares are as the DFT code divides it among the atoms, and another division would give other shares.", "zero_of_the_shifts": "The blank only adds HfO₂ to HfO₂, which should shift nothing, yet its vacuum step lies 0.26 ± 0.05 V from that of the stack with no layer, for an unknown cause. So the zero of these shifts is unsure by about that much, and those from the blank were mostly more negative than the measured ones.", "threshold_shift_of_all_cells_V": {"mean": -0.751, "standard_error": 0.082, "cells": 127, "mean_from_the_stack_with_no_layer": -0.49}, "r2SCAN": {"vacuum_step_hafnia_less_silica_eV": -1.163, "slab_gap_eV": 3.605, "highest_filled_state_shares": {"O": 0.94, "Si": 0.03, "Hf": 0.01, "Li": 0.02, "Y": 0.0}, "lowest_empty_state_shares": {"O": 0.39, "Si": 0.0, "Hf": 0.61, "Li": 0.0, "Y": 0.0}, "threshold_shift_V": -0.381, "largest_force_left_eV_per_angstrom": 0.1, "dopants": {"Li": {"effective_coordination_number": 2.46, "oxygen_bond_angstrom": 1.933, "share_of_its_oxygens_on_Si": 0.86, "share_of_its_oxygens_on_Hf": 0.14}, "Y": {"effective_coordination_number": 5.17, "oxygen_bond_angstrom": 2.275, "share_of_its_oxygens_on_Si": 0.5, "share_of_its_oxygens_on_Hf": 0.6}}, "Si_O_Si_bridges": 42, "oxygens_on_one_Si": 12, "O_O_bonds": 0}, "structure_from_the_learned_potentials": {"cell_angstrom": [10.5, 10.5, 28.0], "elements": "O Si Si Si O O O Si O O O O O O O Si O O Si Si O O Si O O Si O O Si O Si O Si O Si O O O Si O O O O O Si Si O O O Si O O O O Si O O Si O O O O O Si O Si O Si Si Si O O O O O Hf O Hf O O Hf Hf Hf Hf Hf O O O Hf O O O O Hf O Hf O O O O O O O O O O O O O Hf O Hf Hf O Hf Hf O O O O Hf Hf O O O Hf O O Hf O Hf Hf Hf O O O Hf O O O O Hf O O Li O Li Li O O Li O Li O Li O Y Y", "tags": "11101010011010101100010010001110100001111110111101101010100001010011101011112111111121212122222122121222122212212221111121112221112222112212212111111111111111", "positions_angstrom": [[9.89, 3.534, 14.189], [6.448, 9.694, 10.462], [3.123, 3.578, 15.577], [6.634, 8.382, 7.521], [3.617, 1.937, 11.325], [3.826, 2.789, 8.835], [7.373, 0.537, 10.714], [9.465, 2.589, 8.288], [0.504, 2.255, 7.824], [8.455, 5.18, 18.862], [1.783, 8.194, 9.723], [0.215, 10.23, 7.782], [6.885, 8.662, 11.637], [9.564, 5.928, 6.101], [4.844, 10.12, 10.742], [0.152, 10.073, 6.146], [1.833, 3.545, 10.306], [6.404, 2.995, 10.69], [8.408, 1.641, 5.852], [4.251, 2.934, 7.296], [5.741, 6.997, 7.522], [3.335, 10.45, 13.063], [5.97, 5.375, 7.443], [7.142, 5.053, 6.38], [6.686, 5.652, 11.331], [5.689, 0.572, 6.114], [8.088, 7.968, 6.977], [10.138, 7.206, 8.411], [0.696, 2.42, 10.659], [1.933, 3.003, 14.535], [6.016, 4.578, 10.454], [8.391, 1.663, 7.486], [3.445, 3.199, 10.332], [6.766, 9.087, 8.963], [2.854, 0.858, 6.159], [1.548, 0.157, 5.487], [4.211, 0.313, 5.444], [1.254, 0.981, 10.021], [0.249, 7.712, 9.856], [7.544, 4.488, 14.145], [4.313, 4.541, 10.643], [8.09, 1.97, 15.18], [0.537, 6.276, 10.759], [4.683, 4.481, 6.996], [0.28, 6.324, 12.377], [6.943, 8.586, 13.36], [5.641, 9.214, 13.993], [9.715, 2.573, 9.94], [3.076, 2.492, 6.234], [6.936, 1.832, 11.653], [0.657, 7.707, 13.044], [6.43, 4.784, 8.879], [9.574, 8.456, 10.606], [9.149, 4.119, 7.892], [8.175, 5.993, 13.914], [2.651, 0.53, 7.769], [6.923, 6.96, 13.61], [9.586, 7.378, 6.878], [9.504, 0.503, 5.453], [8.792, 3.213, 5.453], [6.974, 1.133, 5.263], [0.69, 2.38, 12.285], [6.045, 9.573, 6.608], [4.349, 0.642, 12.047], [5.433, 1.809, 7.15], [8.686, 4.574, 6.398], [8.13, 2.358, 12.591], [8.35, 3.054, 14.048], [0.806, 3.546, 13.475], [1.196, 0.878, 8.403], [5.746, 1.256, 12.599], [10.424, 8.464, 5.981], [8.407, 2.617, 18.989], [6.462, 2.648, 17.182], [1.424, 2.548, 18.999], [8.517, 6.549, 17.273], [10.189, 1.224, 20.922], [3.039, 3.872, 18.582], [5.086, 7.808, 19.061], [10.246, 5.409, 17.101], [5.015, 1.187, 17.529], [10.249, 4.032, 18.598], [10.356, 9.147, 18.649], [6.622, 9.098, 18.647], [6.689, 5.003, 22.31], [4.5, 3.785, 14.912], [4.94, 8.955, 22.675], [4.755, 2.519, 19.075], [4.94, 7.587, 21.205], [1.522, 5.135, 18.888], [3.185, 3.752, 20.725], [6.689, 6.47, 20.916], [10.192, 3.752, 20.728], [10.188, 5.001, 22.313], [3.187, 1.223, 20.919], [8.311, 1.665, 17.114], [4.936, 3.705, 22.675], [1.442, 8.951, 22.676], [9.711, 0.214, 17.573], [10.188, 6.471, 20.92], [6.798, 7.867, 17.077], [1.441, 3.704, 22.687], [1.438, 0.894, 22.737], [8.439, 0.898, 22.736], [1.004, 0.175, 15.344], [8.435, 6.149, 22.734], [6.696, 3.75, 20.727], [4.94, 0.896, 22.729], [4.792, 5.006, 18.443], [4.939, 2.336, 21.204], [6.696, 9.0, 20.721], [1.097, 1.201, 17.011], [1.438, 7.586, 21.202], [1.438, 6.148, 22.734], [8.44, 7.588, 21.202], [1.454, 6.596, 17.133], [4.914, 10.354, 19.029], [10.165, 7.975, 17.057], [10.195, 2.675, 17.014], [1.423, 7.85, 19.023], [10.189, 10.248, 22.308], [3.306, 9.088, 18.554], [1.624, 10.303, 18.38], [4.676, 6.799, 15.266], [3.191, 6.472, 20.92], [6.691, 10.251, 22.306], [10.191, 9.0, 20.721], [8.919, 6.637, 15.199], [6.661, 4.065, 18.575], [8.482, 8.112, 19.031], [1.438, 2.339, 21.211], [8.441, 2.34, 21.209], [3.188, 10.248, 22.306], [8.444, 3.706, 22.686], [1.716, 7.641, 15.474], [6.869, 5.335, 16.946], [3.188, 5.0, 22.311], [6.692, 1.222, 20.917], [3.902, 10.086, 16.73], [4.941, 6.148, 22.737], [8.442, 8.954, 22.678], [5.193, 6.574, 17.096], [3.188, 9.0, 20.72], [3.329, 7.44, 17.431], [8.954, 9.541, 11.844], [3.124, 2.35, 16.818], [7.99, 6.946, 11.126], [5.448, 5.257, 14.294], [1.153, 5.016, 12.926], [6.886, 0.191, 17.438], [1.937, 0.932, 13.849], [2.568, 4.77, 16.579], [2.4, 6.411, 10.253], [9.193, 5.982, 12.634], [2.979, 9.48, 9.989], [8.426, 9.173, 13.676], [3.722, 8.74, 14.894], [10.338, 8.64, 14.818]]}, "structure_after_r2SCAN": {"cell_angstrom": [10.5, 10.5, 28.0], "elements": "O Si Si Si O O O Si O O O O O O O Si O O Si Si O O Si O O Si O O Si O Si O Si O Si O O O Si O O O O O Si Si O O O Si O O O O Si O O Si O O O O O Si O Si O Si Si Si O O O O O Hf O Hf O O Hf Hf Hf Hf Hf O O O Hf O O O O Hf O Hf O O O O O O O O O O O O O Hf O Hf Hf O Hf Hf O O O O Hf Hf O O O Hf O O Hf O Hf Hf Hf O O O Hf O O O O Hf O O Li O Li Li O O Li O Li O Li O Y Y", "tags": "11101010011010101100010010001110100001111110111101101010100001010011101011112111111121212122222122121222122212212221111121112221112222112212212111111111111111", "positions_angstrom": [[9.914, 3.601, 14.103], [6.454, 9.743, 10.428], [3.206, 3.559, 15.412], [6.634, 8.382, 7.521], [3.617, 1.978, 11.322], [3.826, 2.789, 8.835], [7.36, 0.604, 10.63], [9.465, 2.589, 8.288], [0.504, 2.255, 7.824], [8.546, 5.126, 18.694], [1.79, 8.267, 9.667], [0.215, 10.23, 7.782], [6.922, 8.737, 11.605], [9.564, 5.928, 6.101], [4.851, 10.164, 10.696], [0.152, 10.073, 6.146], [1.81, 3.539, 10.271], [6.366, 3.063, 10.71], [8.408, 1.641, 5.852], [4.251, 2.934, 7.296], [5.741, 6.997, 7.522], [3.36, 10.444, 12.985], [5.97, 5.375, 7.443], [7.142, 5.053, 6.38], [6.588, 5.758, 11.306], [5.689, 0.572, 6.114], [8.088, 7.968, 6.977], [10.138, 7.206, 8.411], [0.688, 2.408, 10.634], [1.964, 2.99, 14.434], [5.975, 4.633, 10.445], [8.391, 1.663, 7.486], [3.424, 3.226, 10.315], [6.766, 9.087, 8.963], [2.854, 0.858, 6.159], [1.548, 0.157, 5.487], [4.211, 0.313, 5.444], [1.253, 0.966, 10.018], [0.266, 7.75, 9.824], [7.558, 4.506, 14.002], [4.272, 4.588, 10.601], [8.153, 1.977, 15.044], [0.599, 6.296, 10.664], [4.683, 4.481, 6.996], [0.319, 6.31, 12.271], [7.003, 8.641, 13.318], [5.703, 9.259, 13.955], [9.705, 2.56, 9.933], [3.076, 2.492, 6.234], [6.942, 1.874, 11.603], [0.701, 7.69, 12.937], [6.43, 4.784, 8.879], [9.586, 8.472, 10.586], [9.149, 4.119, 7.892], [8.222, 5.999, 13.786], [2.651, 0.53, 7.769], [7.003, 7.015, 13.532], [9.586, 7.378, 6.878], [9.504, 0.503, 5.453], [8.792, 3.213, 5.453], [6.974, 1.133, 5.263], [0.701, 2.353, 12.256], [6.045, 9.573, 6.608], [4.371, 0.678, 12.001], [5.433, 1.809, 7.15], [8.686, 4.574, 6.398], [8.183, 2.374, 12.488], [8.388, 3.087, 13.936], [0.834, 3.553, 13.402], [1.196, 0.878, 8.403], [5.771, 1.278, 12.562], [10.424, 8.464, 5.981], [8.503, 2.562, 18.821], [6.559, 2.61, 17.022], [1.528, 2.492, 18.817], [8.605, 6.501, 17.122], [10.286, 1.172, 20.742], [3.142, 3.837, 18.414], [5.183, 7.758, 18.882], [10.341, 5.376, 16.951], [5.124, 1.136, 17.371], [10.345, 3.985, 18.425], [10.452, 9.101, 18.481], [6.716, 9.037, 18.467], [6.786, 4.951, 22.13], [4.539, 3.791, 14.665], [5.037, 8.903, 22.495], [4.854, 2.473, 18.903], [5.037, 7.535, 21.025], [1.619, 5.082, 18.73], [3.281, 3.701, 20.545], [6.785, 6.419, 20.736], [10.289, 3.7, 20.548], [10.285, 4.95, 22.133], [3.284, 1.171, 20.739], [8.409, 1.617, 16.962], [5.033, 3.654, 22.495], [1.538, 8.9, 22.496], [9.816, 0.176, 17.415], [10.285, 6.419, 20.74], [6.88, 7.831, 16.89], [1.538, 3.653, 22.507], [1.535, 0.842, 22.557], [8.535, 0.846, 22.556], [1.111, 0.138, 15.211], [8.532, 6.098, 22.554], [6.793, 3.698, 20.547], [5.037, 0.844, 22.549], [4.875, 4.966, 18.265], [5.036, 2.285, 21.024], [6.793, 8.948, 20.542], [1.198, 1.169, 16.875], [1.535, 7.534, 21.022], [1.534, 6.096, 22.554], [8.536, 7.537, 21.022], [1.544, 6.564, 16.976], [5.015, 10.301, 18.862], [10.258, 7.934, 16.895], [10.291, 2.635, 16.849], [1.511, 7.8, 18.854], [10.286, 10.197, 22.128], [3.397, 9.05, 18.384], [1.711, 10.246, 18.223], [4.733, 6.787, 15.086], [3.287, 6.42, 20.74], [6.788, 10.2, 22.126], [10.288, 8.949, 20.541], [9.011, 6.601, 15.06], [6.743, 4.025, 18.399], [8.573, 8.047, 18.855], [1.535, 2.287, 21.031], [8.538, 2.289, 21.029], [3.285, 10.196, 22.126], [8.541, 3.654, 22.506], [1.793, 7.602, 15.327], [6.958, 5.298, 16.786], [3.284, 4.949, 22.131], [6.789, 1.171, 20.737], [3.969, 10.068, 16.583], [5.037, 6.096, 22.557], [8.539, 8.903, 22.498], [5.276, 6.534, 16.898], [3.285, 8.948, 20.54], [3.421, 7.411, 17.267], [8.966, 9.613, 11.774], [3.241, 2.336, 16.641], [7.979, 6.993, 11.056], [5.44, 5.29, 14.024], [1.192, 5.006, 12.822], [6.992, 0.149, 17.29], [1.938, 0.953, 13.695], [2.665, 4.748, 16.42], [2.438, 6.487, 10.126], [9.223, 5.966, 12.489], [2.966, 9.568, 9.991], [8.489, 9.223, 13.614], [3.747, 8.741, 14.751], [10.419, 8.638, 14.703]]}, "run_times": ["melt and quench of 2 cells with the learned potential PET-MAD, 64 runs (158 atoms): 1,985 to 5,179 s each on 4 vCPUs (AMD EPYC, Intel Xeon).", "r²SCAN relaxation, 127 runs (158 atoms): 90 to 595 s each on 16 vCPUs (AMD EPYC, Intel Xeon).", "HSE06 single point, 4 runs (158 atoms): 403 to 1,016 s each on 16 vCPUs (AMD EPYC, Intel Xeon)."]}